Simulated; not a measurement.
{"formula": "Ba3ZnMo2O9", "space_group": "C2", "property": "magnetic ordering temperature, exchange couplings and magnons", "method": {"name": "r²SCAN+U (U = 2.7 eV on Mo) fit to collinear orders' energies, with a classical Monte Carlo", "program": "The DFT code and UppASD 6.0.2", "known_error": "On oxides and fluorides with a U it was mostly too low, and came within a quarter of the measured ordering temperature for 7 of 9 in our first test but only 1 of 11 in a second, where it gave 0.1 to 2 times the measured one, and it was far too high for a ferromagnetic iodide."}, "notes": ["These values belong to the calculated collinear order, which may well not be the real one, and another order would have others.", "The couplings are from the energies of collinear orders, with the relaxed crystal held. 14 runs were made, in cells of up to 60 atoms. The k-meshes have 24 to 48 points.", "The model leaves out anisotropy, which can hold a collinear order against a small gain.", "The Curie–Weiss temperature is much rougher than an ordering temperature, and can have the wrong sign where couplings compete.", "A coupling's neighbours are the number of such pairs that an atom of its first site has, on average.", "With the same couplings, quantum spins S would have mean-field and Curie–Weiss temperatures (S + 1)/S times as large as these classical ones.", "With a U the couplings and magnons may still be too strong. Classical spins order too low, which can hide that in the temperature.", "The remaining notes are on the crystal's structure and ground state.", "The gap in r²SCAN+U may be too narrow, but a U on Mo or W can also open a gap in a crystal that is really a metal.", "r²SCAN+U can choose the wrong magnetic order, or give one to a crystal that really has none.", "A U can give moments to a compound with one d electron that really has none, as it does the metal SrVO₃, and VO₂, whose ions really pair.", "With a U, an order of the d orbitals can distort a crystal far more than it really does."], "caution": "Some of these results are doubtful; see the notes after them.", "structure": {"cell": {"a": 10.031, "b": 5.724, "c": 7.063, "beta": 90.77}, "sites": [["Ba", "2a", 0, 0, 0], ["Ba", "4c", 0.1664, 0.505, 0.3381], ["Zn", "2b", 0, 0.9985, 0.5], ["Mo", "4c", 0.166, 0.5052, 0.8264], ["O", "2a", 0, 0.5015, 0], ["O", "4c", 0.0867, 0.7478, 0.6749], ["O", "4c", 0.0886, 0.2651, 0.6827], ["O", "4c", 0.1722, 0.0092, 0.3275], ["O", "4c", 0.2469, 0.7272, 0.0016]], "relaxed_in": "r²SCAN+U (U = 2.7 eV on Mo)", "starting_structure": "a calculated one from the Alexandria database"}, "values": {"neel_temperature_K": null, "mean_field_temperature_K": null, "curie_weiss_temperature_K": 25, "model_keeps_the_order": false, "magnon_bandwidth_meV": null, "mean_spins_with_what_they_induce_μB": {"Mo": 1.0}, "chief_couplings": [{"pair": "Mo–Mo", "distance_Å": 4.12, "neighbours": 2, "spins": "parallel", "J_meV": 4.63}, {"pair": "Mo–Mo", "distance_Å": 4.16, "neighbours": 1, "spins": "opposed", "J_meV": 7.31}, {"pair": "Mo–Mo", "distance_Å": 5.7, "neighbours": 2, "spins": "parallel", "J_meV": 0.9}, {"pair": "Mo–Mo", "distance_Å": 5.72, "neighbours": 2, "spins": "parallel", "J_meV": 0.14}, {"pair": "Mo–Mo", "distance_Å": 5.77, "neighbours": 2, "spins": "opposed", "J_meV": -6.18}, {"pair": "Mo–Mo", "distance_Å": 5.77, "neighbours": 2, "spins": "opposed", "J_meV": 0.08}]}, "ground_state": {"method": "r²SCAN+U", "program": "dft", "energy_above_hull_meV_per_atom": 14, "magnetic_order": "antiferromagnetic"}, "notes_on_the_results": {"notes": ["They are fitted to E = −Σ J e·e over pairs of unit vectors, so a positive J favours parallel spins. There are 7 couplings, out to 5.8 Å, which take in those of longer bonds. Of the couplings, 1 is too small to tell from none, and taken as none. The fit misses the energies by 0.08 meV per spin, where those energies span 23 meV per spin.", "All of one atom's couplings add up to: Mo +16.2 meV. In such a sum each counts as positive where it favours this order. In the model, parallel spins lie 4.9 meV per spin above this order, with the structure held.", "Cooled in UppASD, the model ends in a spiral or canted state, 0.58 meV per spin below this order. That gain is 6.7% of the cooled state's energy. In that state the Mo–Mo pairs at 4.12 Å that are parallel in this order have a mean cosine of +0.62, and the Mo–Mo pairs at 4.16 Å that are opposed in this order have a mean cosine of −0.04.", "In a classical Monte Carlo (UppASD) the cooled state orders at 28 K, against 67 K in mean field. Since that state isn't the collinear order that was calculated, neither of its temperatures is given as a value.", "The remaining notes are on the crystal's structure and ground state.", "The crystal's relaxation began in space group P-3m1 with 15 atoms in the primitive cell, and didn't keep that symmetry."]}, "run_times": {"this_property": ["r²SCAN+U single point, 14 runs (spin-polarised): from 21 s (30 atoms, 48 k-points) to 67 s (60 atoms, 36 k-points) on 16 vCPUs (AMD EPYC), summing to 9.7 min.", "UppASD, classical Heisenberg Monte Carlo temperature scan with the model's ground state (4 spins and 22 couplings per cell, supercells of some thousands of spins): 45 s on 16 vCPUs (AMD EPYC).", "Together these used 2.8 vCPU-hours."]}}